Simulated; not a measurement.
{"series": "CCHCHC(C)CHC* → CCHCHCCHC* + C*, on the clean faces of conductors", "what_changes": "the face", "about": "These values are gathered from the members' own records, and the series may have further members that aren't given here. A pair of members is compared in the methods that have both. The methods disagree on it if two put it in opposite orders, each by more than any stated margin, and it's otherwise too close to tell if one is within that margin. Signs are counted likewise. A percentage is null where the mean size is within the margin. Agreement between methods doesn't show that they're right.", "quantities": [{"quantity": "the reaction's energy, in eV", "methods_and_checks": ["Plane-wave PAW DFT. rev-vdW-DF2 made the structures and vibrations, from starts that learned potentials proposed, and r²SCAN+rVV10, optB88-vdW and RPBE are single points on those structures. optB88-vdW is close kin to rev-vdW-DF2, so their agreement shows little, and RPBE has no dispersion, so it binds large fragments too weakly. A star marks what is adsorbed. Each fragment is alone in its cell on a clean face, where a film that grows is crowded and rough. Energies are electronic, with no zero-point energy unless they say so. Against 9 binding energies of H, O and small molecules on Ru, Rh and Ir, derived from measurements, the mean absolute error was 0.33 eV (29% of the mean size) in rev-vdW-DF2, 0.49 (43%) in r²SCAN+rVV10, 0.33 (29%) in optB88-vdW and 0.29 (25%) in RPBE. In rev-vdW-DF2, all of them were too strong. RPBE's error is mostly that of NH₃ and two alkanes, which it binds too weakly or not at all. In rev-vdW-DF2, 7 differences between them of over 0.2 eV (0.61 on average) were 25% off, and 100% had the right sign. So rev-vdW-DF2 missed our pass mark (0.2 eV and 25%, with differences under 50% off and 85% right in sign). Trends between faces are barely tested. No measured case had a halogen, a precursor or a large ligand, or was on Mo or a compound."], "members": [{"member": "Ir(111)", "rev-vdW-DF2": 0.07, "r²SCAN+rVV10": -0.01, "optB88-vdW": 0.04, "RPBE": 0.05}, {"member": "Rh(111)", "rev-vdW-DF2": 0.17, "r²SCAN+rVV10": -0.02, "optB88-vdW": 0.27, "RPBE": 0.36}, {"member": "Ru(0001)", "rev-vdW-DF2": -0.17, "r²SCAN+rVV10": -0.28, "optB88-vdW": -0.17, "RPBE": -0.19}], "agreement": {"margin": 0.05, "all methods but RPBE": {"on_each_member's_sign": {"agree": 1, "disagree": 0, "too_close_to_tell": 2}, "on_each_pair's_order": {"agree": 2, "disagree": 0, "too_close_to_tell": 1}}, "all methods": {"on_each_member's_sign": {"agree": 1, "disagree": 0, "too_close_to_tell": 2}, "on_each_pair's_order": {"agree": 2, "disagree": 0, "too_close_to_tell": 1}}, "r²SCAN+rVV10 against rev-vdW-DF2": {"on_each_member's_sign": {"agree": 1, "disagree": 0, "too_close_to_tell": 2}, "on_each_pair's_order": {"agree": 2, "disagree": 0, "too_close_to_tell": 1}, "mean_difference": -0.127, "mean_absolute_difference_as_percent_of_the_mean_size": 92.7, "mean_absolute_difference_in_changes_between_members_as_percent_of_their_mean_size": 32.4}, "optB88-vdW against rev-vdW-DF2": {"on_each_member's_sign": {"agree": 2, "disagree": 0, "too_close_to_tell": 1}, "on_each_pair's_order": {"agree": 3, "disagree": 0}, "mean_difference": 0.0233, "mean_absolute_difference_as_percent_of_the_mean_size": 31.7, "mean_absolute_difference_in_changes_between_members_as_percent_of_their_mean_size": 38.2}, "RPBE against rev-vdW-DF2": {"on_each_member's_sign": {"agree": 2, "disagree": 0, "too_close_to_tell": 1}, "on_each_pair's_order": {"agree": 3, "disagree": 0}, "mean_difference": 0.05, "mean_absolute_difference_as_percent_of_the_mean_size": 56.1, "mean_absolute_difference_in_changes_between_members_as_percent_of_their_mean_size": 61.8}}}, {"quantity": "the barrier, as the rise from the reactants to the highest of them, the top and the products, in eV", "methods_and_checks": ["Plane-wave PAW DFT. rev-vdW-DF2 made the structures and vibrations, from starts that learned potentials proposed, and r²SCAN+rVV10, optB88-vdW and RPBE are single points on those structures. optB88-vdW is close kin to rev-vdW-DF2, so their agreement shows little, and RPBE has no dispersion, so it binds large fragments too weakly. A star marks what is adsorbed. Each fragment is alone in its cell on a clean face, where a film that grows is crowded and rough. Energies are electronic, with no zero-point energy unless they say so. Against 15 barriers of small molecules on Ru, Rh, Ir and NiAl, derived from measurements (three are those of functionals that match molecular beams, one of them RPBE), the mean absolute error was 0.41 eV (46% of the mean size) in rev-vdW-DF2, 0.50 (55%) in r²SCAN+rVV10, 0.35 (39%) in optB88-vdW and 0.16 (18%) in RPBE. On average rev-vdW-DF2 put the 7 from the gas 0.56 eV (77%) too low, the 5 splittings on the surface 0.29 eV (31%) too low and the 3 recombinations 0.28 eV (22%) too high. In rev-vdW-DF2, 29 differences between them of over 0.2 eV (0.87 on average) were 58% off, and 86% had the right sign. So rev-vdW-DF2 missed our pass mark (0.2 eV and 25%, with differences under 50% off and 85% right in sign). RPBE met it. Trends between faces are barely tested. No measured case had a halogen, a precursor or a large ligand, or was on Mo or a silicide."], "members": [{"member": "Ir(111)", "note": "The saddle's mode hardly changes the reacting C–C distance, so it's mainly another motion, such as a turn, a slide or an approach to the slab.", "rev-vdW-DF2": 1.46, "r²SCAN+rVV10": 1.42, "optB88-vdW": 1.51, "RPBE": 1.61}, {"member": "Rh(111)", "note": "On a rigid slab the saddle has no imaginary mode, so its lowest one is left out of the rates. ", "rev-vdW-DF2": 1.19, "r²SCAN+rVV10": 1.19, "optB88-vdW": 1.19, "RPBE": 1.22}, {"member": "Ru(0001)", "rev-vdW-DF2": 0.99, "r²SCAN+rVV10": 1.05, "optB88-vdW": 0.9, "RPBE": 0.83}], "agreement": {"margin": 0.05, "all methods but RPBE": {"on_each_member's_sign": {"agree": 3, "disagree": 0}, "on_each_pair's_order": {"agree": 3, "disagree": 0}}, "all methods": {"on_each_member's_sign": {"agree": 3, "disagree": 0}, "on_each_pair's_order": {"agree": 3, "disagree": 0}}, "r²SCAN+rVV10 against rev-vdW-DF2": {"on_each_member's_sign": {"agree": 3, "disagree": 0}, "on_each_pair's_order": {"agree": 3, "disagree": 0}, "mean_difference": 0.00667, "mean_absolute_difference_as_percent_of_the_mean_size": 2.7, "mean_absolute_difference_in_changes_between_members_as_percent_of_their_mean_size": 21.3}, "optB88-vdW against rev-vdW-DF2": {"on_each_member's_sign": {"agree": 3, "disagree": 0}, "on_each_pair's_order": {"agree": 3, "disagree": 0}, "mean_difference": -0.0133, "mean_absolute_difference_as_percent_of_the_mean_size": 3.8, "mean_absolute_difference_in_changes_between_members_as_percent_of_their_mean_size": 29.8}, "RPBE against rev-vdW-DF2": {"on_each_member's_sign": {"agree": 3, "disagree": 0}, "on_each_pair's_order": {"agree": 3, "disagree": 0}, "mean_difference": 0.00667, "mean_absolute_difference_as_percent_of_the_mean_size": 9.3, "mean_absolute_difference_in_changes_between_members_as_percent_of_their_mean_size": 66.0}}}]}